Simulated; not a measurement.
{"formula": "Ba3Lu2O5Te", "space_group": "P4/mmm", "property": "band gap under pressure", "method": {"name": "r²SCAN, from cells of slightly less and more volume with the shape and atoms relaxed, at 0 K", "program": "dft", "known_error": "In our tests of r²SCAN on nine mostly stiff crystals without moments, the gap's dE/d ln V was on average 1.0 eV from the measured one and its dE/dP 7 meV per GPa, though a soft crystal's error per GPa can be many times that."}, "notes": ["The slopes leave out spin–orbit coupling, which can change them.", "The remaining notes are on the crystal's structure and ground state.", "The gap in r²SCAN is typically 20 to 30% too narrow, by our tests.", "With spin–orbit coupling a gap in r²SCAN is usually too narrow, so it needn't be nearer the real one than the gap without."], "caution": "Some of these results are doubtful; see the notes after them.", "structure": {"cell": {"a": 4.364, "c": 11.771}, "sites": [["Ba", "1a", 0, 0, 0], ["Ba", "2g", 0, 0, 0.3353], ["Lu", "2h", 0.5, 0.5, 0.1756], ["O", "1c", 0.5, 0.5, 0], ["O", "4i", 0, 0.5, 0.197], ["Te", "1d", 0.5, 0.5, 0.5]], "relaxed_in": "r²SCAN", "starting_structure": "a calculated one, made by putting other elements into a structure from the Materials Project or the Crystallography Open Database and relaxing it with the learned potential PET-OMat"}, "values": {"gap_slope_with_pressure_meV_per_GPa": null, "gap_slope_with_log_volume_eV": null, "least_direct_gap_slope_with_log_volume_eV": null, "hydrostatic_bulk_modulus_GPa": 70.3}, "ground_state": {"method": "r²SCAN", "program": "dft", "energy_above_hull_meV_per_atom": 0, "band_gap_eV": 2.52, "band_gap_with_spin_orbit_eV": 2.27, "magnetic_order": "none"}, "notes_on_the_results": {"notes": ["With 2% less and more volume (steps of 0.02 in ln V), and the shape and atoms relaxed, the pressure changes by +1.46 and −1.35 GPa, which is a bulk modulus of 70.3 GPa. Each 1% of volume changes a by 0.18% and c by 0.64%.", "The r²SCAN gap changes by +69 meV when squeezed and by −78 meV when stretched. Those make no single slope. The squeezed side alone gives a dE/d ln V of −3.43 eV and the stretched side −3.91, and neither counts as a result.", "The least direct gap changes by +69 meV when squeezed and by −78 meV when stretched. Those make no single slope. The squeezed side alone gives a dE/d ln V of −3.43 eV and the stretched side −3.91, and neither counts as a result."]}, "run_times": {"this_property": ["r²SCAN relaxation in a fixed cell, 5 runs (11 atoms, 196 k-points): from 7 s (4 steps) to 20 s (5 steps) on 16 vCPUs, summing to 60 s.", "r²SCAN single point with band energies, 3 runs (11 atoms, bands at 30 k-points): from 14 s (50 k-points) to 15 s (36 k-points) on 4 vCPUs (Intel Xeon), summing to 43 s.", "Together these used 19 vCPU-minutes."]}}